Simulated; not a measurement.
{"material": "amorphous Hf₇₇Zr₁₃Lu₅Si₅ oxide", "family": "amorphous high-κ oxides", "design": {"base": "Hf", "second": "Zr", "second_percent": 13, "third": "Lu", "third_percent": 5, "fourth": "Si", "fourth_percent": 5, "nitrogen": 0}, "nominal_atomic_percent": {"Hf": 25.88, "Lu": 1.68, "O": 66.39, "Si": 1.68, "Zr": 4.37}, "method": "One cell of this glass, which learned potentials quenched from the melt and DFT then relaxed. One cell's values scatter about the glass's. Springs kept the hot anions from pairing. So fast a quench leaves more disorder than a real glass has, and the composition may really crystallise or unmix. VASP then calculated the cells in r²SCAN+rVV10 at one k-point, without spin. A cell counts as relaxed if no force is over 0.15 eV/Å. A learned potential proposes how the ions follow a strain or a field, and directions in which it slides are pinned. That can leave one cell's modulus a fifth too high. The moduli are Voigt's averages, an upper bound. Neighbours are counted within 1.32 times the cation's usual distance to its three nearest anions, and their means are over the cations. The mean bond length averages each kind of bond's median. The formation energy is from the elements' crystals and molecules, whose runs had their own cutoff and k-meshes, with no correction. The electrons' responses are plain r²SCAN's. The spectrum is of independent electrons on a finer mesh, with the empty bands raised by HSE06's shift. Tauc's line is fitted where α is 30,000 to 200,000 per cm, and no gap is given where it ends well below the cells' lowest transitions. The index is at 633 nm, from ε∞ in a finite field, with that spectrum's dispersion.", "check_against_measurements": {"summary": "Against measurements on dense films and bulk glasses of oxides and oxynitrides, this method's mean error, and its root-mean-square error in a change, were: density 1% low and 5% (45 cases); Young's modulus 18% low and 21% (29 cases); index 1% high and 3% (34 cases); dielectric constant κ 3% low and 37% (76 cases); Tauc gap 13% low and 23% (31 cases, and 1 with no value). Over amorphous materials of all sorts, they were 1% high and 2% for 50 bond lengths, and 1% high and 13% for 53 coordination numbers. No formation energy or thermal conductivity was compared.", "properties": {"density": {"bar": "met", "least_change_taken_as_resolved": "12%"}, "Young's modulus": {"bar": "missed, with an error in a change of 21% (23% among films), against a bar of 11% and 64% for predicting no change", "least_change_taken_as_resolved": "26%"}, "refractive index": {"bar": "missed, with an error in a change of 4.1% among films, against a bar of 3.5% and 19% for predicting no change", "least_change_taken_as_resolved": "7%"}, "dielectric constant κ": {"bar": "missed, with an error in a change of 37% (45% among films), against a bar of 15% and 90% for predicting no change", "least_change_taken_as_resolved": "57%"}, "Tauc gap": {"bar": "missed, with an error in a change of 23%, against a bar of 9% and 39% for predicting no change", "least_change_taken_as_resolved": "26%"}, "mean bond length": {"bar": "missed, with an error in a change of 2.7% among films, against a bar of 2% and 22% for predicting no change", "least_change_taken_as_resolved": "4%"}, "mean coordination number": {"bar": "missed, with an error in a change of 13% (15% among films), against a bar of 10% and 69% for predicting no change", "least_change_taken_as_resolved": "17%"}}}, "atoms_in_the_cell": {"Hf": 26, "Lu": 2, "O": 67, "Si": 2, "Zr": 4}, "density_g_per_cm3": 8.479, "youngs_modulus_gpa": 122.288, "mean_coordination": 6.265, "mean_bond_length_angstrom": 2.1, "formation_energy_ev_per_atom": -3.664, "static_dielectric_constant": 20.031, "refractive_index": 2.06, "tauc_gap_ev": 5.383, "bulk_modulus_gpa": 132.784, "shear_modulus_gpa": 45.409, "electronic_dielectric_constant": 4.123, "hse06_gap_between_levels_at_gamma_ev": 5.163, "failures": [], "structure_from_the_learned_potential": {"cubic_cell_side_angstrom": 10.858, "positions_angstrom": {"Hf": [[6.978, 0.816, 0.119], [9.829, 7.96, 7.316], [7.109, 10.231, 5.242], [2.743, 4.211, 4.991], [3.162, 0.583, 6.574], [5.019, 6.331, 3.496], [2.731, 8.741, 8.572], [6.366, 3.88, 0.149], [8.749, 4.2, 7.716], [10.266, 5.048, 4.803], [5.998, 2.364, 5.844], [4.695, 2.748, 2.613], [6.067, 9.163, 8.473], [0.604, 2.168, 3.605], [4.845, 7.013, 10.495], [2.171, 8.096, 5.167], [6.717, 8.766, 1.702], [1.996, 3.101, 0.665], [0.961, 3.511, 8.093], [7.828, 3.646, 3.146], [1.404, 6.06, 2.659], [9.745, 3.27, 10.833], [1.163, 0.494, 9.326], [4.225, 10.149, 3.712], [8.034, 6.67, 9.738], [3.688, 10.547, 0.475]], "Lu": [[9.58, 9.204, 0.13], [8.751, 0.666, 8.144]], "O": [[10.647, 4.666, 9.4], [1.715, 10.292, 7.645], [8.431, 8.508, 8.723], [4.932, 7.474, 1.603], [5.549, 7.124, 8.436], [4.567, 5.638, 5.472], [0.359, 8.887, 5.709], [6.602, 8.962, 6.553], [8.534, 7.923, 1.723], [4.396, 3.123, 4.603], [7.169, 3.735, 6.682], [4.312, 8.951, 9.955], [1.015, 4.195, 3.788], [2.018, 9.807, 10.248], [9.888, 2.477, 7.927], [1.918, 2.297, 5.29], [6.445, 5.855, 0.035], [7.419, 0.994, 6.346], [8.746, 6.221, 7.882], [10.6, 4.528, 6.697], [8.07, 10.316, 1.065], [9.592, 6.949, 5.552], [1.505, 7.457, 0.954], [0.647, 7.658, 8.449], [8.381, 4.042, 1.259], [5.032, 0.348, 5.296], [2.826, 9.618, 2.017], [2.351, 4.031, 9.588], [1.184, 4.958, 0.915], [10.294, 6.131, 2.993], [5.603, 10.307, 0.719], [5.957, 4.606, 2.669], [3.964, 8.086, 4.116], [5.822, 2.282, 9.837], [9.316, 10.056, 6.602], [8.639, 1.77, 10.308], [0.595, 2.32, 10.045], [3.278, 5.32, 3.098], [2.605, 4.504, 7.037], [8.033, 4.355, 9.611], [2.967, 6.765, 9.506], [9.65, 3.116, 4.079], [2.152, 1.84, 8.012], [6.732, 7.413, 3.497], [3.074, 7.59, 6.916], [4.259, 0.774, 2.345], [0.202, 9.802, 1.451], [3.001, 1.4, 10.512], [8.88, 9.382, 4.284], [9.842, 6.967, 10.521], [10.239, 10.555, 9.374], [6.226, 9.889, 3.407], [1.526, 6.176, 4.938], [2.663, 10.197, 5.02], [4.514, 2.084, 7.23], [0.086, 2.555, 1.59], [6.958, 10.827, 9.105], [6.669, 2.251, 3.957], [4.913, 4.646, 8.898], [6.5, 2.303, 1.48], [4.244, 3.624, 0.712], [10.748, 0.434, 4.441], [4.233, 10.046, 7.752], [2.522, 2.566, 2.53], [8.24, 5.265, 4.232], [1.26, 8.101, 3.275], [6.692, 8.21, 10.453]], "Si": [[1.39, 8.852, 1.84], [10.164, 10.005, 5.167]], "Zr": [[0.918, 6.277, 10.093], [4.029, 2.863, 9.056], [4.188, 5.895, 7.422], [8.714, 7.294, 3.65]]}}, "structure_relaxed_by_dft": {"cubic_cell_side_angstrom": 10.829, "positions_angstrom": {"Hf": [[6.959, 0.81, 0.159], [9.807, 7.945, 7.29], [7.084, 10.232, 5.227], [2.719, 4.213, 4.99], [3.172, 0.566, 6.559], [5.008, 6.322, 3.514], [2.723, 8.714, 8.55], [6.339, 3.865, 0.066], [8.734, 4.215, 7.672], [10.221, 5.028, 4.764], [5.972, 2.381, 5.823], [4.666, 2.773, 2.607], [6.075, 9.119, 8.468], [0.591, 2.168, 3.583], [4.834, 6.986, 10.493], [2.183, 8.076, 5.16], [6.697, 8.734, 1.71], [1.984, 3.088, 0.668], [0.951, 3.488, 8.036], [7.786, 3.622, 3.108], [1.413, 6.025, 2.645], [9.724, 3.286, 10.794], [1.164, 0.489, 9.301], [4.213, 10.137, 3.69], [7.993, 6.635, 9.71], [3.694, 10.535, 0.465]], "Lu": [[9.542, 9.148, 0.117], [8.706, 0.689, 8.147]], "O": [[10.586, 4.647, 9.327], [1.712, 10.256, 7.623], [8.388, 8.483, 8.703], [4.9, 7.456, 1.615], [5.602, 7.068, 8.441], [4.567, 5.628, 5.473], [0.36, 8.854, 5.692], [6.591, 8.952, 6.534], [8.513, 7.882, 1.707], [4.363, 3.105, 4.605], [7.14, 3.774, 6.637], [4.323, 8.922, 9.919], [1.006, 4.194, 3.755], [2.029, 9.782, 10.231], [9.853, 2.485, 7.89], [1.865, 2.334, 5.306], [6.43, 5.836, 0.087], [7.378, 1.013, 6.363], [8.744, 6.22, 7.851], [10.59, 4.523, 6.654], [8.064, 10.289, 1.097], [9.569, 6.93, 5.531], [1.55, 7.413, 0.926], [0.661, 7.639, 8.422], [8.354, 4.041, 1.23], [5.014, 0.357, 5.289], [2.852, 9.584, 1.995], [2.305, 4.056, 9.563], [1.12, 4.924, 0.91], [10.285, 6.141, 2.992], [5.596, 10.26, 0.746], [5.928, 4.591, 2.738], [3.961, 8.082, 4.115], [5.73, 2.202, 9.836], [9.29, 10.035, 6.591], [8.574, 1.806, 10.268], [0.584, 2.319, 10.007], [3.281, 5.284, 3.079], [2.64, 4.473, 7.051], [7.976, 4.363, 9.546], [2.988, 6.731, 9.455], [9.608, 3.103, 4.047], [2.154, 1.83, 7.99], [6.709, 7.405, 3.485], [3.105, 7.568, 6.9], [4.243, 0.791, 2.308], [0.222, 9.747, 1.441], [2.967, 1.408, 10.478], [8.849, 9.369, 4.267], [9.827, 6.92, 10.472], [10.209, 10.524, 9.345], [6.2, 9.867, 3.401], [1.55, 6.152, 4.926], [2.647, 10.179, 5.0], [4.51, 2.081, 7.214], [0.071, 2.536, 1.575], [6.931, 10.784, 9.122], [6.648, 2.207, 3.939], [4.935, 4.61, 8.954], [6.488, 2.346, 1.47], [4.195, 3.632, 0.723], [10.719, 0.433, 4.42], [4.226, 10.011, 7.728], [2.49, 2.542, 2.541], [8.216, 5.257, 4.182], [1.307, 8.059, 3.258], [6.682, 8.173, 10.446]], "Si": [[1.424, 8.804, 1.817], [10.135, 9.979, 5.153]], "Zr": [[0.939, 6.216, 10.046], [3.978, 2.851, 9.025], [4.201, 5.878, 7.431], [8.692, 7.279, 3.639]]}}, "run_times": ["melt and quench on the learned potential PET-MAD-S 1.6 (with VASP's single points, to correct its pressure), 6 runs (98 to 101 atoms): 10,588 to 11,398 s each on 4 vCPUs (AMD EPYC).", "r²SCAN+rVV10 relaxation in VASP, 6 runs (98 to 101 atoms): 352 to 1,057 s each on 16 vCPUs (AMD EPYC, Intel Xeon).", "r²SCAN response to a field in VASP, 4 runs (99 to 101 atoms): 852 to 2,803 s each on 16 vCPUs (AMD EPYC, Intel Xeon).", "r²SCAN+rVV10 force constants in VASP, 4 runs (99 to 101 atoms): 622 to 1,097 s each on 16 vCPUs (AMD EPYC, Intel Xeon).", "r²SCAN+rVV10 elastic constants in VASP, 6 runs (98 to 101 atoms): 890 to 2,225 s each on 16 vCPUs (AMD EPYC, Intel Xeon).", "HSE06 levels in VASP, 4 runs (99 to 101 atoms): 296 to 463 s each on 16 vCPUs (AMD EPYC).", "r²SCAN optical spectrum in VASP, 4 runs (99 to 101 atoms): 591 to 1,159 s each on 16 vCPUs (AMD EPYC)."]}